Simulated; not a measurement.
{"formula": "K3CeV2O8", "space_group": "P-3m1", "property": "magnetic ground state among collinear orders", "method": {"name": "r²SCAN+U (U = 1 eV on Ce and 1 eV on V)", "program": "dft", "known_error": "On oxides and halides of Ce and uranium we have tested it on only two measured magnets, which are too few to give its error."}, "notes": ["The moments are spins alone, and a site's is that within a sphere whose radius is about 0.4 of its atom's shortest bond.", "The electrons with a U may settle in several states, and this is the lowest that a search found in this cell. The moment on Ce is the spin alone, without the orbital moment, which opposes the spin and is usually larger.", "In our tests on UO₂, CeO₂ and CeF₃, the gap in r²SCAN+U was about 1 to 3 eV too narrow (against the measured gaps in Chen and Kaltsoyannis, J. Phys. Chem. C 126, 11426, 2022; Lukens et al., Chemical Science, 2023; and Itoh et al., Journal of Luminescence, 2009)."], "caution": "Some of these results are doubtful; see the notes after them.", "values": {"magnetic_order": "ferromagnetic", "kind_of_order_is_decided_in_this_method": false, "net_moment_μB_per_formula_unit": 1.0, "magnetisation_T": 0.048, "site_moments_μB": {"Ce": 0.94}, "list_of_orders": [{"order": "parallel spins", "energy_meV_per_magnetic_atom": 0}, {"order": "spins opposed in none of the Ce–Ce pairs at 6.05 Å and all at 7.63 Å", "energy_meV_per_magnetic_atom": 0.0}, {"order": "spins opposed in 2/3 of the Ce–Ce pairs at 6.05 Å and none at 7.63 Å", "energy_meV_per_magnetic_atom": 0.1}, {"order": "spins opposed in 2/3 of the Ce–Ce pairs at 6.05 Å and all at 7.63 Å", "energy_meV_per_magnetic_atom": 0.1}]}, "structure": {"cell": {"a": 6.046, "c": 7.626}, "sites": [["K", "1a", 0, 0, 0], ["K", "2d", "1/3", "2/3", 0.3175], ["Ce", "1b", 0, 0, 0.5], ["V", "2d", "1/3", "2/3", 0.7699], ["O", "2d", "1/3", "2/3", 0.9857], ["O", "6i", 0.1784, 0.8216, 0.6886]], "relaxed_in": "r²SCAN+U (U = 1 eV on Ce and 1 eV on V)", "starting_structure": "a calculated one from the Alexandria database"}, "ground_state": {"method": "r²SCAN+U", "program": "dft", "energy_above_hull_meV_per_atom": 37}, "notes_on_the_results": {"notes": ["By their coarse meshes of k-points, the list's energies can be several meV off.", "The lowest orders that were compared lie within 1 meV per magnetic atom of each other, so in this method the crystal would order only below about 10 K, if at all, unless other pairs of spins couple more strongly.", "The crystal lies 37 meV per atom above another structure of this formula, one built by analogy with a form of K₃NdV₂O₈, in space group P2_1/m.", "The magnetic order is undecided, since the lowest states are too close to rank with confidence. One of them has opposed spins and no net moment, and the values are for another.", "This is the lowest state found from five collinear starts. The list's distances and energies, per Ce, are from rougher runs with fewer k-points, on the structure relaxed from parallel spins. With the full k-points, and relaxed only where that promised a gain, the best other state lies within 0.1 meV per Ce of it. The list leaves out the state without moments, which lies at +897."]}}